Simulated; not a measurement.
{"formula": "BaNdGaO4", "space_group": "P2_12_12_1", "property": "lattice thermal conductivity", "of": {"temperature_K": 300}, "method": {"name": "the phonons' Boltzmann equation with three-phonon, four-phonon and isotope scattering, and wave-like tunnelling between branches, on forces from r²SCAN", "program": "Our DFT code, phono3py 4.13 and FourPhonon 1.3, with our own scripts for the force constants", "known_error": "In our test of r²SCAN near 300 K on 44 crystals that are bonded in three dimensions, it lay typically 13% above single crystals' measured values and 50% above polycrystals', and one in ten was off by a factor of 2."}, "notes": ["The conductivity is a mean over directions, for the perfect lattice as it is at 0 K, whether or not that survives to this temperature.", "The force constants were fitted to the forces in 70 randomly displaced supercells, with Born charges found by perturbation theory in our DFT code with r²SCAN.", "The strongest bonds set the cubic forces' share, which says little of a loosely held atom.", "The carriers' medians are weighted by the heat that each mode carries, and that of the free path needn't be the product of the other two. These medians follow whichever modes still carry the heat, so more scattering can raise them.", "Branches are counted from the lowest at each wavevector.", "The phonons' mesh has 175 wavevectors, and a listed mode's share of the heat is that of all its equivalent wavevectors together. The modes nearest Γ also stand for the longer waves that the mesh misses, so their shares, and those of the lowest frequencies, depend on the mesh.", "Tunnelling between branches is in the conductivity, and is left out of the shares of the heat and of the medians.", "The 4f levels of Nd, which scatter phonons and hold heat in a real crystal, are left out.", "Wavevectors q are in the reciprocal axes of the conventional cell.", "Our tests of these vibrations against measurement had no crystal with a partly filled 4f shell in the core.", "The remaining notes are on the crystal's structure and ground state.", "Nd is calculated as trivalent, with its 4f electrons held in the core, so their moment and levels are left out. Its PAW file is pslibrary's, regenerated with an added f projector that was set by agreement with VASP.", "The gap in r²SCAN is usually too narrow, but the 4f levels that are left out, above all Pr's and Tb's, can really lie inside a wide gap, and make the real one narrower still."], "values": {"conductivity_W_per_m_K": 2.7, "conductivity_by_axis_W_per_m_K": {"a": 2.8, "b": 2.6, "c": 2.8}, "isotopically_pure_conductivity_W_per_m_K": 2.7, "conductivity_in_100_nm_grains_W_per_m_K": 2.0, "conductivity_by_axis_within_one_100_nm_grain_W_per_m_K": {"a": 2.1, "b": 2.0, "c": 2.0}, "frequency_below_which_heat_is_carried_in_100_nm_grains_cm-1": {"50%": 54, "90%": 187}, "percent_of_heat_by_the_lowest_three_branches_in_100_nm_grains": 71, "lattice_thermal_diffusivity_mm2_per_s": 1.2, "isochoric_heat_capacity_MJ_per_m3_K": 2.32, "heat_carriers": {"median_free_path_nm": 36, "median_speed_km_per_s": 2.5, "median_lifetime_ps": 11, "percent_of_heat_capacity_that_carries_half_the_heat": 0.46}, "frequency_below_which_heat_is_carried_cm-1": {"50%": 45, "90%": 135}, "percent_of_heat_by_frequency_cm-1": {"0 to 25": 10, "25 to 50": 45, "50 to 75": 28, "75 to 100": 4, "100 to 125": 3, "125 to 150": 2, "150 to 175": 1, "175 to 200": 1, "200 to 225": 1, "225 to 250": 1, "over 250": 4}, "percent_of_heat_by_branch": {"1": 28, "2": 26, "3": 25, "4": 2, "5": 1, "6": 0, "7 to 84": 17}, "modes_that_carry_the_most_heat": [{"branch": 3, "at": "q = (0, 0, 1/5)", "equivalent_wavevectors": 2, "frequency_cm-1": 38, "speed_km_per_s": 5.5, "lifetime_ps": 24, "percent_of_heat": 5.1}, {"branch": 3, "at": "q = (1/7, 0, 0)", "equivalent_wavevectors": 2, "frequency_cm-1": 45, "speed_km_per_s": 5.3, "lifetime_ps": 16, "percent_of_heat": 4.0}, {"branch": 3, "at": "q = (1/7, 0, 1/5)", "equivalent_wavevectors": 4, "frequency_cm-1": 57, "speed_km_per_s": 4.7, "lifetime_ps": 11, "percent_of_heat": 3.5}, {"branch": 3, "at": "q = (0, 1/5, 1/5)", "equivalent_wavevectors": 4, "frequency_cm-1": 58, "speed_km_per_s": 4.6, "lifetime_ps": 9.6, "percent_of_heat": 3.4}, {"branch": 3, "at": "q = (0, 1/5, 0)", "equivalent_wavevectors": 2, "frequency_cm-1": 44, "speed_km_per_s": 4.5, "lifetime_ps": 15, "percent_of_heat": 3.3}, {"branch": 2, "at": "q = (1/7, 1/5, 1/5)", "equivalent_wavevectors": 8, "frequency_cm-1": 43, "speed_km_per_s": 2.8, "lifetime_ps": 12, "percent_of_heat": 2.8}, {"branch": 1, "at": "q = (0, 0, 1/5)", "equivalent_wavevectors": 2, "frequency_cm-1": 19, "speed_km_per_s": 2.8, "lifetime_ps": 50, "percent_of_heat": 2.8}, {"branch": 2, "at": "q = (1/7, 0, 0)", "equivalent_wavevectors": 2, "frequency_cm-1": 26, "speed_km_per_s": 3.1, "lifetime_ps": 32, "percent_of_heat": 2.7}], "heat_capacity_weighted_anharmonic_linewidth_percent_of_frequency": 2.7, "cubic_forces_at_classical_thermal_displacements_percent_of_harmonic": 16, "four_phonon_percent_of_heat_carrying_phonons_scattering": 6, "tunnelling_percent_of_conductivity": 16}, "structure": {"cell": {"a": 5.861, "b": 7.113, "c": 9.942}, "sites": [["Ba", "4a", 0.0058, 0.0797, 0.4211], ["Nd", "4a", 0.0136, 0.2476, 0.7996], ["Ga", "4a", 0.0134, 0.5347, 0.4172], ["O", "4a", 0.0009, 0.9017, 0.9227], ["O", "4a", 0.1648, 0.7504, 0.4707], ["O", "4a", 0.2436, 0.4469, 0.3036], ["O", "4a", 0.2445, 0.9859, 0.183]], "relaxed_in": "r²SCAN", "starting_structure": "a measured one from the Crystallography Open Database"}, "ground_state": {"method": "r²SCAN", "program": "our DFT code", "energy_above_hull_meV_per_atom": 0, "magnetic_order_without_4f_moments": "none"}, "notes_on_the_results": {"notes": ["The conductivity would be 5% higher without four-phonon scattering, and unchanged in the relaxation-time approximation.", "Our own correction for the longest sound waves, which phono3py's mesh samples poorly, gives 17% of the conductivity.", "The grains' walls are taken to scatter every phonon. The conductivity in grains includes 0.43 W/(m K) of tunnelling, which was calculated again with the walls' scattering added to the modes' widths. The values by axis within one grain include tunnelling.", "Tunnelling isn't calculated again for the mean values without four-phonon scattering and with one isotope of each element, but is held at 0.42 W/(m K).", "By the fitted force constants, the lowest optical mode at Γ is 65 cm⁻¹, with 78% of its kinetic energy on Ba and 13% on O; and the lowest mode of the waves that double the cell, at q = (0, 0, 1/2), is 46 cm⁻¹, moving the atoms mostly along b, with 41% of its kinetic energy on Ba, 31% on Nd, 15% on Ga and 14% on O. A mode can be low because its atoms are heavy, so these shares needn't show which atom is held most loosely.", "A separate calculation of its harmonic spectrum, by frozen waves, found no imaginary mode at its own wavevectors."]}, "run_times": {"this_property": ["Drawing of randomly displaced supercells: 3 s on 4 vCPUs (AMD EPYC).", "Our DFT code, r²SCAN single point, 74 runs: from 7 s (84 atoms, 3 k-points) to 87 s (140 atoms, 6 k-points) on 16 vCPUs, summing to 40 min.", "Our DFT code, r²SCAN DFPT permittivity and Born charges with their ground state (28 atoms, 24 k-points, 96-point k-mesh for the field's response in a reduced basis): 2.1 min on 16 vCPUs (AMD EPYC).", "phono3py and FourPhonon, phonon Boltzmann transport with three-phonon scattering and randomly sampled four-phonon processes, after a fit of force constants to given forces (28 atoms, 175 three-phonon q-points): 6.4 min on 16 vCPUs (AMD EPYC).", "Together these used 13 vCPU-hours."]}}